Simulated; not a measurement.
{"formula": "CoAl", "space_group": "Pm-3m", "property": "relaxed structure and ground state", "method": {"name": "vdW-DF-cx", "program": "VASP 6.6.1", "in_general": "The crystal is relaxed with density functional theory in VASP, a plane-wave PAW code, using vdW-DF-cx, a nonlocal van der Waals functional, with spin. DFT starts from a learned potential's guess (PET-MAD or PET-OMat) where that lies near the starting structure, and from the starting structure too where the guess goes far. A few collinear magnetic orders are tried wherever a moment survives, and the relaxation keeps the starting symmetry unless such an order lowers it. All this is at 0 K, for perfectly ordered crystals, without zero-point energy, spin–orbit coupling or a Hubbard U. VASP gives the energies, forces and stresses, and our own optimiser moves the atoms and the cell, with the stress corrected for the finite cutoff."}, "structure": {"cell": {"a": 2.83}, "sites": [["Co", "1a", 0, 0, 0], ["Al", "1b", 0.5, 0.5, 0.5]], "relaxed_in": "vdW-DF-cx", "starting_structure": "a calculated one from the Open Quantum Materials Database", "before_relaxation": {"space_group": "Pm-3m", "cell": {"a": 2.82}, "sites": [["Co", "1a", 0, 0, 0], ["Al", "1b", 0.5, 0.5, 0.5]]}}, "values": {"volume_Å3_per_atom": 11.33, "density_g_per_cm3": 6.3, "formation_energy_eV_per_atom": -0.604, "band_gap_eV": 0.0, "magnetic_order": "none"}, "notes_on_the_results": {"notes": ["Relaxed CoAl: space group Pm-3m, 2 atoms in the primitive cell, 11.33 Å³ per atom, 6.30 g/cm³", "Neighbours: Co has 8 Al at 2.45 Å and 6 Co at 2.83 Å. Al has 8 Co at 2.45 Å and 6 Al at 2.83 Å.", "Formation energy: −0.604 eV per atom, from ferromagnetic hcp Co (space group P6_3/mmc) and fcc Al (space group Fm-3m).", "Magnetism: no moments. No lower state came from starting with parallel or opposed spins.", "Band gap (vdW-DF-cx): none, so it is a metal. The density of states at the Fermi level, averaged over about 0.1 eV, is 0.36 per eV per atom."]}, "run_times": {"this_calculation": ["VASP, vdW-DF-cx single point, 9 runs (light settings): from 7 s (2 atoms, 2,048 k-points) to 31 s (4 atoms, 1,024 k-points, spin-polarised) on 16 vCPUs, summing to 2.8 min.", "The learned potential PET-OMat, finite-difference Hessian to precondition DFT's relaxation, 2 runs (2 atoms): 10 s each on 4 vCPUs (AMD EPYC).", "VASP, vdW-DF-cx relaxation, 2 runs (2 atoms, 3 steps): 29 s (2,048 k-points) and 39 s (4,394 k-points) on 16 vCPUs.", "VASP, vdW-DF-cx single point with band energies (2 atoms, 2,048 k-points, bands at 176 k-points): 19 s on 16 vCPUs (Intel Xeon).", "Together these used 70 vCPU-minutes."]}}